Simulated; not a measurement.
{"formula": "LaSiP3", "space_group": "Pna2_1", "property": "band gap", "method": {"name": "HSE06, without phonons or spin–orbit coupling, but for the values that name the coupling", "program": "dft", "known_error": "In our tests on 150 semiconductors to which it gave 1 to 4 eV, HSE06 missed the measured gap by 0.3 eV on average, and was up to about 1 eV too narrow in ionic ones."}, "notes": ["HSE06's band edges were sought on its k-mesh, at points where the ground state's bands lie at or near their edges, and where its own levels pointed to a narrower gap. So a place that symmetry doesn't fix is usually taken from those bands, and is only rough.", "Coordinates of k are in the reciprocal axes of the conventional cell."], "values": {"band_gap_eV": 1.11, "gap_type": "indirect", "valence_top_at": "near k = (0.33, 0, 0)", "conduction_bottom_at": "zone-boundary point k = (0.5, 0, 0)", "least_direct_gap_eV": 1.14, "least_direct_gap_at": "near k = (0.47, 0.08, 0.02)", "band_gap_with_spin_orbit_eV": 1.11}, "structure": {"cell": {"a": 5.991, "b": 25.537, "c": 5.79}, "sites": [["La", "4a", 0.0253, 0.0899, 0.001], ["La", "4a", 0.0263, 0.4004, 0.5], ["Si", "4a", 0.0519, 0.794, 0.0803], ["Si", "4a", 0.1181, 0.2905, 0.0771], ["P", "4a", 0.0188, 0.3712, 0.9983], ["P", "4a", 0.025, 0.7877, 0.4675], ["P", "4a", 0.0297, 0.1244, 0.4989], ["P", "4a", 0.096, 0.2824, 0.4649], ["P", "4a", 0.1794, 0.5025, 0.2], ["P", "4a", 0.1809, 0.5023, 0.8071]], "relaxed_in": "r²SCAN", "starting_structure": "a calculated one from the Alexandria database"}, "ground_state": {"method": "r²SCAN", "program": "dft", "energy_above_hull_meV_per_atom": 0, "band_gap_eV": 0.7, "magnetic_order": "none"}, "notes_on_the_results": {"notes": ["At their nearest, the two edges' k-points lie 0.17 Å⁻¹ apart.", "Spin–orbit coupling doesn't change the gap in r²SCAN on this structure, and so is taken not to change HSE06's."]}, "run_times": {"this_property": ["HSE06 single point with band energies (40 atoms, 12 k-points, bands at 10 k-points): 80 s on 32 vCPUs (AMD EPYC).", "r²SCAN+SOC single point with band energies (40 atoms, 24 k-points, with a search for the band edges over many further k-points): 8.1 min on 16 vCPUs (AMD EPYC).", "Together these used 2.9 vCPU-hours.", "Of these, the runs added for a study of the band edges with spin–orbit coupling (methods run: r²SCAN+SOC) used 2.2 vCPU-hours.", "A calculation may also rest on runs that weren't added for it."]}}